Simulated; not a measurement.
{"molecule": "InH2", "what": "The cross section and rate for the ionisation of indium dihydride by electrons, with its polarisability, in the gas", "formula": "H2In", "about": "Each species is calculated as one molecule in vacuum, in its lowest form found. Molecules are chosen to fill series, and some have never been made.", "series": ["The ions of MH2, in the gas", "The ions of InHX, in the gas", "The ions of InX2, in the gas", "The ions of InHₙ, in the gas", "The ions of InH₂₋ₙMeₙ, in the gas", "The ions of InH₂₋ₙEtₙ, in the gas", "The ions of InH₂₋ₙFₙ, in the gas", "The ions of InH₂₋ₙClₙ, in the gas", "The ions of InH₂₋ₙBrₙ, in the gas", "The ions of InH₂₋ₙIₙ, in the gas", "The ions of InH₂₋ₙ(NH2)ₙ, in the gas", "The ions of InH₂₋ₙ(NMe2)ₙ, in the gas", "The ions of InH₂₋ₙ(NEtMe)ₙ, in the gas", "The ions of InH₂₋ₙ(OH)ₙ, in the gas", "The ions of InH₂₋ₙ(OMe)ₙ, in the gas", "The ions of InH₂₋ₙ(OEt)ₙ, in the gas", "The ions of InH₂₋ₙ(OiPr)ₙ, in the gas"], "method": {"structure": "The lowest form found of the neutral, a doublet, from starts that the learned potential OrbMol-v2 proposed. It was relaxed in ωB97X-D3(BJ), in PySCF.", "cross_section": "The binary-encounter-Bethe (BEB) model of Kim and Rudd (Phys. Rev. A 50, 3954), a formula with no fitted constant, on the binding and kinetic energies of Hartree–Fock orbitals from PySCF 2.15.1. Those are in def2-TZVP. The level with the largest share (100%) of the orbital that ωB97X-D3(BJ)'s ion lacks is moved to ωB97M-V's vertical ionisation energy, as is any that lies above that, and the others keep Hartree–Fock's energies, which are often too deep. The rates depend strongly on those levels, so they're rougher than the peak. It's the total over all the ions that a collision gives, but leaves out excitation followed by autoionisation. Orbitals of like energies are listed together. Atoms beyond Ne have that basis uncontracted, and SBKJC core potentials, after Huo and Kim (Chem. Phys. Lett. 319, 576). Ionisation from those cores is left out.", "on_G₀W₀'s_levels": "The same sum, on ωB97X-D3(BJ)'s orbitals in that basis, with their binding energies from PySCF's G₀W₀ (density-fitted, by analytic continuation), and with no level moved. Each estimates a band of the photoelectron spectrum, without spin–orbit coupling, though beyond about 20 eV a real band often breaks up into satellites. Levels that DFT puts deeper than 40 eV only keep DFT's energies, and are marked so. A level's make-up is Löwdin's, in the free atoms' orbitals. Each spin has levels of its own, which only roughly stand for the ion's multiplets.", "dipole_and_polarisability": "ωB97M-V without its VV10 term, in PySCF, with all electrons in x2c-TZVPPall and diffuse functions. The polarisability is the electronic part alone, from the dipole in small static fields."}, "checks_against_measurements": ["On 13 measured peak cross sections of main-group molecules (etchants, CO2 and halides of Si, Ga, Ge and Sn), BEB on Hartree–Fock's levels is off by a mean of 1.54 Å² (20.6%), and it misses the limits that were set beforehand (20% in values, 50% in their differences, and 85% of those with the right sign). Its mean signed error is -9.8%, and its largest is 3.71 Å². Its differences between related molecules are 38% off, and 10 of the 11 that are clearly not zero have the right sign. On those 13, BEB on G₀W₀'s levels is off by 22.7%, and misses the limits too. On 7 more (alcohols, oxides of nitrogen and C2H2), which are too few to judge, the two are off by 12.5% and 20.6%, or 16.1% and 19.5% with a rough value for SiMe4.", "The rates, and the cross sections away from the peak, aren't checked.", "On 240 measured photoelectron bands up to 20 eV, of 50 small closed-shell molecules with no metal (matched in order), G₀W₀ is off by a mean of 0.24 eV (1.6%) and at most 1.0 eV, which passes the limit of 3% that was set beforehand. On 58 measured first bands of closed shells, many with heavy atoms, G₀W₀ is off by a mean of 0.15 eV (1.3%) and at most 0.5 eV, which passes the limit of 3% that was set beforehand. Radicals' aren't checked.", "On 16 measured polarisabilities (of hydrides, halides, three metallocenes and OsO4), ωB97M-V is off by a mean of 0.31 Å³ (3.6%), which passes the limit of 6% that was set beforehand, as do its trends. It had no case like this one, so this counts as unchecked."], "vertical_ionisation_energy_eV": {"ωB97M-V": 7.6, "PBE0-D3(BJ)": 7.65, "r²SCAN-D4": 7.75, "B2GP-PLYP-D3(BJ)": 7.62, "CCSD(T)": 7.56}, "Hartree–Fock_orbitals_[binding_eV,kinetic_eV,electrons]": [[7.7, 15.3, 1, "moved to the ionisation energy"], [10.5, 17.4, 1], [11.4, 17.8, 1], [13.8, 15.8, 1], [14.9, 15.6, 1], [27.9, 122.2, 10], [97.4, 89.6, 6], [144.7, 59.7, 2]], "BEB_cross_section_Å²": {"8 eV": 0.0758, "10 eV": 0.467, "12 eV": 0.96, "15 eV": 1.8, "20 eV": 3.05, "30 eV": 4.35, "50 eV": 5.31, "70 eV": 5.38, "100 eV": 5.1, "200 eV": 4.05, "500 eV": 2.47, "1000 eV": 1.54}, "its_peak": {"eV": 63, "Å²": 5.4}, "BEB_rate_coefficient_for_Maxwellian_electrons_m³_per_s": {"kT = 2 eV": {"value": 5.3e-16, "with_the_methods'_highest_and_lowest_ionisation_energies": [4.9e-16, 5.4e-16]}, "kT = 3 eV": {"value": 2.8e-15, "with_the_methods'_highest_and_lowest_ionisation_energies": [2.7e-15, 2.9e-15]}, "kT = 5 eV": {"value": 1.3e-14, "with_the_methods'_highest_and_lowest_ionisation_energies": [1.2e-14, 1.3e-14]}, "kT = 10 eV": {"value": 5e-14, "with_the_methods'_highest_and_lowest_ionisation_energies": [4.9e-14, 5e-14]}}, "on_G₀W₀'s_levels": {"G₀W₀_levels_[binding_eV,kinetic_eV,electrons,make-up]": [[7.7, 16.6, 1, "53% In 5p, 22% In 5s"], [10.3, 18.3, 1, "65% H 1s, 30% In 5p"], [11.0, 18.8, 1, "68% H 1s, 27% In 5p"], [13.5, 17.0, 1, "55% In 5s, 41% H 1s"], [14.2, 16.8, 1, "58% In 5s, 40% H 1s"], [24.7, 120.8, 9, "99% In 4d"], [25.0, 120.1, 1, "99% In 4d"], [85.2, 89.9, 6, "100% In 4p", "DFT's"], [128.3, 60.5, 2, "99% In 4s", "DFT's"]], "BEB_cross_section_Å²": {"8 eV": 0.0615, "10 eV": 0.431, "12 eV": 0.967, "15 eV": 1.85, "20 eV": 3.12, "30 eV": 4.56, "50 eV": 5.61, "70 eV": 5.71, "100 eV": 5.45, "200 eV": 4.37, "500 eV": 2.67, "1000 eV": 1.66}, "its_peak": {"eV": 64, "Å²": 5.73}, "BEB_rate_coefficient_for_Maxwellian_electrons_m³_per_s": {"kT = 2 eV": 5.2e-16, "kT = 3 eV": 2.8e-15, "kT = 5 eV": 1.3e-14, "kT = 10 eV": 5.1e-14}, "agreement": "Its first level, at 7.66 eV, is 1% above ωB97M-V's vertical ionisation energy without its spin–orbit shift. Its peak is 6% above that on Hartree–Fock's levels, and its rate at kT = 3 eV is within 1% of theirs."}, "in_ωB97M-V": {"dipole_moment_D": 0.46, "mean_polarisability_Å³": 7.3}, "atoms_in_ωB97X-D3(BJ)_Å": "In 0.000 0.000 0.000; H 0.751 0.447 -1.515; H 0.869 -0.964 1.173", "run_times": ["ωB97X-D3(BJ) relaxations of a neutral species, with its vibrations, and its single points in four functionals and with spin–orbit coupling, and its ions at that structure, its Hartree–Fock orbitals and its dipole in small fields, in PySCF (3 atoms): 75 s on 4 vCPUs (AMD EPYC).", "ωB97X-D3(BJ) single points of a neutral and its cation, with the neutral's Hartree–Fock orbitals and G0W0 levels, in PySCF (3 atoms): 26 s on 4 vCPUs (AMD EPYC)."]}